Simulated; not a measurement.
{"formula": "MgAu2Sb", "space_group": "P4/mmm", "property": "optical response and colour of a metal", "method": {"name": "r²SCAN", "program": "dft", "known_error": "In our tests on 21 metals, its reflectance near 633 nm missed the measured one by 4 percentage points in the median, but by 19 to 28 in copper, TiN and AuAl₂, and in an earlier test by 38 in VN."}, "notes": ["The spectrum is that of independent particles, without local fields or spin–orbit coupling. The free electrons' damping isn't calculated, but taken as 0.1 eV. The transitions between bands are smeared by 0.1 eV, and their lifetimes, which would smooth peaks and dips, are left out.", "A reflectance is a flat surface's at normal incidence, and the colour is that of its mirror reflection in daylight. They and ε are means over polarisations. The film is free-standing and has that mean ε, and the sunlight is AM1.5G. The sphere is far smaller than the wavelength, and a value for a range is a mean over photon energy. The dip is the lowest clear local minimum from 390 to 750 nm, and its place is only rough.", "r²SCAN puts the filled d bands of Au too high, so any transitions from them begin too low, in a true metal by some tenths of an eV.", "The lowest plasmon is taken as the first energy at which ε₁ rises through zero with an ε₂ under 2, or under 5 if that zero is sharp. The strongest peak of energy loss can lie far higher. Over 8 eV ε₁ often grazes zero, so the plasmon can be many eV wide, and another zero could have counted. Its energy hasn't been tested against measurement."], "values": {"unscreened_plasma_energy_of_free_electrons_eV": 5.8, "least_unscreened_plasma_energy_over_polarisations_eV": 3.55, "polarisation_of_plasmon_and_onset": "across c", "lowest_plasmon_eV": 10.37, "interband_onset_eV": null, "reflectance_percent": {"450 nm": 66, "550 nm": 61, "633 nm": 57, "650 nm": 57}, "permittivity_at_633_nm": {"ε1": 5.7, "ε2": 26}, "dip_in_reflectance": {"wavelength_nm": 700, "reflectance_percent": 57}, "interband_ε2": {"0.5 eV": 18, "0.75 eV": 17, "1 eV": 28, "1.25 eV": 27, "1.5 eV": 23, "2 eV": 26, "3 eV": 20, "5 eV": 5.2}, "colour_CIELAB": {"L*": 82, "a*": -2, "b*": -5, "C*": 5}, "sunlight_absorbed_by_an_opaque_piece_percent": 37, "daylight_through_a_10_nm_film_percent": 14, "width_of_hyperbolic_range_eV": 0.05, "absorption_of_a_small_sphere_in_water_um2_per_um3": {"400 to 700 nm": 9.4, "700 to 1350 nm": 4.2}, "mean_interband_ε2_from_800_to_2500_nm": 23}, "structure": {"cell": {"a": 3.722, "c": 5.763}, "sites": [["Mg", "1a", 0, 0, 0], ["Au", "2h", 0.5, 0.5, 0.2369], ["Sb", "1b", 0, 0, 0.5]], "relaxed_in": "r²SCAN", "starting_structure": "a calculated one from the Alexandria database"}, "ground_state": {"method": "r²SCAN", "program": "dft", "energy_above_hull_meV_per_atom": 150, "magnetic_order": "none"}, "notes_on_the_results": {"notes": ["The free electrons' plasma energy is 5.80 eV (6.6 across c and 3.5 along c). The plasmon is given for light polarised across c, where the crystal conducts best. With the transitions between bands, the lowest plasmon lies at 10.37 eV, where that polarisation's ε₁ rises through zero and ε₂, with the free electrons' part, is 1.7.", "Up to 8 eV, the mean ε₂ of the transitions between bands has local peaks of 31 at 1.1 eV and 32 at 2.4 eV. For light polarised across c, the ε₂ of the transitions between bands is already over 1 at 0.3 eV, the lowest energy that is looked at, so no onset is given. A clear window, in which it stays under 1 just above the plasmon, is looked for only where the plasmon lies under 5 eV.", "At 633 nm, by axis, ε is −1.5 + 25i across c and 20 + 26i along c. Depending on the polarisation, it reflects 59% across c and 54% along c, a contrast of 5 points.", "The absorption of a small sphere of it in water has no strong, clear peak between 0.5 and 5 eV, but rises to 100 μm² per μm³ by 5 eV. The sphere's plasmon needs ε₁ near −3.5 and a small ε₂.", "From 0.76 eV to 0.81 eV the crystal is hyperbolic: ε₁ is negative for one polarisation and positive for another, and in both larger in size than ε₂. The loss matters least at 0.79 eV, where ε is −35 + 31i across c and 14 + 12i along c. Its lower end is set by the positive ε₁, and just beyond it ε is 12 + 12i along c. Its upper end is set by the negative ε₁, and just beyond it ε is −31 + 31i across c.", "The remaining notes are on the crystal's structure and ground state.", "The crystal's relaxation began in space group Pmmm with 4 atoms in the primitive cell, and ended within 0.03 Å of the higher symmetry of space group P4/mmm."]}, "run_times": {"this_property": ["r²SCAN single point with independent-particle optics (4 atoms, 756 k-points, 378-point k-mesh for the optics, 58 bands, k·p interpolation between the k-points): 69 s on 4 vCPUs (Intel Xeon)."]}}